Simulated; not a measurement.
{"formula": "CsRb2TlCl6", "space_group": "R-3", "property": "electric field gradients and quadrupole couplings", "method": {"name": "r²SCAN+rVV10", "program": "dft", "known_error": "In our tests on 74 crystals, 83 quadrupole couplings of various elements lay typically 10% from the measured ones, and within 25% four times in five, though small ones can be far off."}, "notes": ["The gradients are for atoms at rest. Vzz is the tensor's principal value of largest size. A coupling is the size of eQVzz/h, for the isotope's tabulated quadrupole moment Q (Stone, IAEA, INDC(NDS)-0833, 2021).", "Spin–orbit coupling is left out, which can move the gradients at and beside Tl. In our tests it moved some heavy elements' by next to nothing, and Bi's in Bi₂Se₃ by over half.", "We haven't compared a gradient at Tl with measurement, so the known error doesn't cover it.", "The remaining notes are on the crystal's structure and ground state.", "The gap of a halide in r²SCAN+rVV10 is typically 25 to 35% too narrow, by our tests."], "values": {"sites": {"Cs": {"Vzz_1e21_V_per_m2": 6.23, "asymmetry": 0.0, "isotope": "133Cs", "quadrupole_coupling_size_MHz": 0.517, "highest_NQR_line_MHz": 0.111}, "Rb": {"Vzz_1e21_V_per_m2": 2.39, "asymmetry": 0.0, "isotope": "87Rb", "quadrupole_coupling_size_MHz": 7.73, "highest_NQR_line_MHz": 3.86}, "Tl": {"Vzz_1e21_V_per_m2": 0.194, "asymmetry": 0.0}, "Cl": {"Vzz_1e21_V_per_m2": 12.9, "asymmetry": 0.08, "Vzz_axis": "towards a neighbouring Tl", "isotope": "35Cl", "quadrupole_coupling_size_MHz": 25.4, "highest_NQR_line_MHz": 12.7}}}, "structure": {"cell": {"a": 8.252, "c": 18.078}, "sites": [["Cs", "3a", 0, 0, 0], ["Rb", "6c", 0, 0, 0.2712], ["Tl", "3b", 0, 0, 0.5], ["Cl", "18f", 0.0236, 0.2687, 0.583]], "relaxed_in": "r²SCAN+rVV10", "starting_structure": "a calculated one from the Alexandria database"}, "ground_state": {"method": "r²SCAN+rVV10", "program": "dft", "energy_above_hull_meV_per_atom": 57, "magnetic_order": "none"}, "notes_on_the_results": {"notes": ["Among the atoms of Cl, Vzz lies along 3 different directions.", "By Löwdin's projections, Cl's p orbital along the axis of Vzz holds 1.68 electrons, and the two across it 1.93 each on average. These counts move charge from anions to cations, so they compare only between sites with like neighbours, and to about 0.03 electron. In our tests such counts followed large changes of a gradient, but not always those of about 10%.", "The remaining notes are on the crystal's structure and ground state.", "The crystal's relaxation began in space group R3 with 10 atoms in the primitive cell, and ended within 0.03 Å of the higher symmetry of space group R-3."]}, "run_times": {"this_property": ["r²SCAN+rVV10 single point with electric field gradients (10 atoms, 5×5×5 k-mesh): 34 s on 4 vCPUs (Intel Xeon).", "r²SCAN+rVV10 single point (10 atoms, 5×5×5 k-mesh): 38 s on 4 vCPUs (Intel Xeon).", "Together these used 4.8 vCPU-minutes."]}}